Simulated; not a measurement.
{"formula": "CaSn3Cl8", "space_group": "R-3m", "property": "relaxed structure and formation energy", "method": {"name": "r²SCAN+rVV10", "program": "dft", "known_error": "On layered crystals in our tests, it missed measured formation enthalpies by 0.08 eV per atom and volumes by 1.9% on average. Its competing phases and elements may have used any of our builds. Put on one zero, their energies agreed within 0.13 meV per atom in nine of ten, but about one magnetic run in fifty ended in another state."}, "notes": ["A learned potential took the relaxation's first steps, and DFT finished it. No distortion of lower symmetry was looked for, except any that an order of spins or orbitals brings, so the crystal may be unstable against one.", "The values with spin–orbit coupling rest on a further run, with no atom moved. All the others leave it out.", "The hull is built from a list of measured and predicted phases of these elements, in the same method. Most of those were relaxed by a learned potential and then loosely by DFT, which in a few left the potential's cell as it was.", "A label such as Cl1 counts that element's sites, in the structure's order.", "The formation energy is relative to fcc Ca, grey Sn and Cl₂ molecules.", "Our list of phases has no other structure of this formula, so none was compared.", "The gap of a halide in r²SCAN+rVV10 is typically 25 to 35% too narrow, by our tests."], "values": {"formation_energy_eV_per_atom": -1.543, "energy_above_hull_meV_per_atom": 73, "cohesive_energy_eV_per_atom": 3.47, "band_gap_eV": 2.76, "gap_is_direct": false, "least_direct_gap_eV": 3.17, "density_g_per_cm3": 3.29, "volume_Å3_per_atom": 28.57, "magnetic_order": "none", "formation_energy_with_spin_orbit_eV_per_atom": -1.534, "band_gap_with_spin_orbit_eV": 2.71, "least_direct_gap_with_spin_orbit_eV": 3.12, "dimensions_of_bonding": 2, "is_polar": false, "nearest_neighbours_Å": {"Ca–Cl": 2.76, "Sn–Cl": 2.85}, "neighbours": {"Ca": "6 Cl at 2.76 Å [CaCl₆ octahedron, angles 83 to 97°]", "Sn": "6 Cl (2 at 2.85 and 4 at 2.86 Å) [SnCl₆ octahedron, angles 79 to 101°]", "Cl1": "3 Sn at 2.85 Å", "Cl2": "1 Ca at 2.76 Å and 2 Sn at 2.86 Å"}, "lowest_mixture_of_other_formulas": [{"formula": "SnCl2", "space_group": "Pnma", "share_of_atoms": 0.75, "formation_energy_eV_per_atom": -1.218, "structure_is_from": "the Materials Project"}, {"formula": "CaCl2", "space_group": "Pbca", "share_of_atoms": 0.25, "formation_energy_eV_per_atom": -2.808, "structure_is_by_analogy": true}], "energy_above_that_mixture_meV_per_atom": 73}, "structure": {"cell": {"a": 8.541, "c": 16.28}, "sites": [["Ca", "3a", 0, 0, 0], ["Sn", "9e", 0.5, 0, 0], ["Cl", "6c", 0, 0, 0.2461], ["Cl", "18h", 0.1612, 0.8388, 0.0851]], "relaxed_in": "r²SCAN+rVV10", "before_relaxation": {"source": "a calculated one from the Alexandria database", "space_group": "R-3m", "cell": {"a": 8.536, "c": 18.881}, "sites": [["Ca", "3a", 0, 0, 0], ["Sn", "9e", 0.5, 0, 0], ["Cl", "6c", 0, 0, 0.2542], ["Cl", "18h", 0.1611, 0.8389, 0.0759]]}}, "notes_on_the_results": {"notes": ["Through its 6 Cl, Ca shares edges with 6 Sn. Through its 6 Cl, Sn shares edges with 2 Ca and 4 Sn.", "The strongest bonds, judged by their lengths, form layers, and the shortest contact between those is Cl–Cl at 3.54 Å.", "The CaCl₂ in the mixture lies 10 meV per atom below a measured form, which is in space group Pnnm (COD 1011280).", "No moments survive from a start with parallel spins.", "The band gap is indirect, from the zone-boundary point k = (0, 0.5, 1) to Γ. The least direct gap lies at the zone-boundary point k = (0, 0, 1.5). Here k is in the reciprocal axes of the conventional cell."]}, "run_times": {"relaxation_and_ground_state": ["The learned potential PET-MAD, first guess at the structure, which DFT may not use (12 atoms): 14 s on 4 vCPUs (AMD EPYC).", "r²SCAN+rVV10 single point, 2 runs (12 atoms, 3×3×3 k-mesh): 9 s (spin-polarised) and 9 s on 4 vCPUs (Intel Xeon).", "r²SCAN+rVV10 relaxation, 2 runs (12 atoms): 13 s (32 k-points, 2 steps) and 17 s (3×3×3 k-mesh, 7 steps) on 4 vCPUs (Intel Xeon).", "r²SCAN+rVV10 relaxation (12 atoms, 5×5×5 k-mesh, 2 steps): 6 s on 16 vCPUs (Intel Xeon).", "r²SCAN+rVV10 single point with band energies (12 atoms, 32 k-points, bands at 42 k-points): 5 s on 16 vCPUs (Intel Xeon).", "r²SCAN+rVV10 single point with band energies (12 atoms, 32 k-points, bands at 29 k-points): 19 s on 4 vCPUs (Intel Xeon).", "r²SCAN+rVV10+SOC single point with band energies (12 atoms, 3×3×3 k-mesh, bands at 10 k-points): 6 s on 16 vCPUs (Intel Xeon).", "Together these used 9.9 vCPU-minutes."]}}